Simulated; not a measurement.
{"fragment": "SiH2", "formula": "SiH2", "face": "Mo(111)", "about": "Part of a network of reactions for the thermal atomic layer deposition of Mo on itself. The slab was cut from the crystal at rev-vdW-DF2's lattice (a = 3.149 Å), and is 9.7 Å thick, with its lowest 50% of atoms held. In rev-vdW-DF2 its surface energy is 8% above that of the lowest face that was tried, (110). In rev-vdW-DF2's tests of this slab with Cl, CO and an adatom, a finer k-mesh than the energies' moved an energy of adsorption by up to 0.03 eV (1.5%), a wider cell (where the site was the same) by 0.010 eV (0.6%), and more held layers by 0.06 eV (3.7%), where the percentages are of those energies' mean size.", "method": "Plane-wave PAW DFT. rev-vdW-DF2 made the structures and vibrations, from starts that learned potentials proposed, and r²SCAN+rVV10, optB88-vdW and RPBE are single points on those structures. optB88-vdW is close kin to rev-vdW-DF2, so their agreement shows little, and RPBE has no dispersion, so it binds large fragments too weakly. A star marks what is adsorbed. Each fragment is alone in its cell on a clean face, where a film that grows is crowded and rough. Energies are electronic, with no zero-point energy unless they say so. The slab is Mo84, with its lowest 42 atoms held, in a cell of 1.20 nm² by 25 Å, with a dipole correction. Its k-mesh is 2×2 shifted for structures and 3×3 shifted for energies, which are extrapolated from a Gaussian smearing of 0.2 eV. Each energy had a search for lower electronic states. rev-vdW-DF2's also tested for a magnet, and the other methods have spin only where it found one. Free molecules and solids were relaxed in rev-vdW-DF2 too, in cells and meshes of their own, and each method has one cutoff for them and the slab. Atoms count as bonded within 1.22 times the sum of their covalent radii plus 0.1 Å, and hollows of different stacking aren't told apart. Wavenumbers are with the slab held still, so by the reduced mass the stretch of a bond to one of its atoms is too low, by up to about half where that atom is much the lighter.", "search": "The learned potential PET-MAD relaxed 32 starts, which were made by docking it at random sites. It then tried 16 changes to the lowest. Another learned potential relaxed 96 more starts. DFT relaxed 3 of the proposed structures.", "known_errors": ["Against 9 binding energies of H, O and small molecules on Ru, Rh and Ir, derived from measurements, the mean absolute error was 0.33 eV (29% of the mean size) in rev-vdW-DF2, 0.49 (43%) in r²SCAN+rVV10, 0.33 (29%) in optB88-vdW and 0.29 (25%) in RPBE. In rev-vdW-DF2, all of them were too strong. RPBE's error is mostly that of NH₃ and two alkanes, which it binds too weakly or not at all. In rev-vdW-DF2, 7 differences between them of over 0.2 eV (0.61 on average) were 25% off, and 100% had the right sign. So rev-vdW-DF2 missed our pass mark (0.2 eV and 25%, with differences under 50% off and 85% right in sign). Trends between faces are barely tested. No measured case had a halogen, a precursor or a large ligand, or was on Mo or a compound.", "A random 75 early fragments were searched again, about three times as hard and from another seed. In rev-vdW-DF2 that found a state over 0.1 eV lower (3% of a mean formation energy) in 6 of them, by at most 0.8 eV. The larger ones among them had had about 50 to 65 starts on PET-MAD, where later ones have 112."], "first_starts_that_became_something_else_on_PET-MAD": {"2 H* + Si*": 17, "SiH* + H*": 9}, "formation_energy_eV": {"reaction": "SiH4(g) → SiH2* + H2(g)", "rev-vdW-DF2": -2.26, "r²SCAN+rVV10": -2.55, "optB88-vdW": -2.04, "RPBE": -1.82, "range": "0.73 eV, 34% of their mean size (0.51 eV without RPBE)", "signs": "agree"}, "in_rev-vdW-DF2": {"bonded": "Si to 7 Mo; H to 1 Mo (×2)", "bonds_to_the_slab_Å": {"Si1–Mo(s)": [2.5, 2.61, 2.7, 2.71, 2.98, 3.0, 3.07], "H2–Mo(s)": [1.94], "H3–Mo(s)": [1.94]}, "own_bonds_Å": {"Si1–H2": 1.66, "Si1–H3": 1.66}, "bader_charge_e": -0.64, "bader_charges_e": {"Si1": 0.53, "H2": -0.59, "H3": -0.58}, "work_function_eV": {"clean": 4.27, "with_it": 4.37}, "d_band_centre_of_the_bonded_atoms_when_clean_eV": -0.17, "largest_move_of_a_slab_atom_Å": 0.19, "wavenumbers_cm-1": "213 215 298 454 507 979 1177 1298 1311", "poses_and_their_eV_above_it_on_the_structures_mesh": [["Si to 7 Mo; H to 1 Mo (×2)", 0.0], ["Si to 4 Mo; H to 1 Mo (×2)", 1.11]], "structure_Å": "Si1 0.00 0.00 0.87; H2 1.40 -0.46 1.64; H3 -0.81 -1.23 1.65; Mo(s) 0.04 -0.07 -1.62; Mo(s) 1.72 1.89 -0.69; Mo(s) -2.50 0.44 -0.69; Mo(s) 0.87 -2.49 -0.69; Mo(s) -1.63 -2.00 0.08; Mo(s) -0.80 2.34 0.02; Mo(s) 2.53 -0.54 0.08"}, "run_times": ["a search for a fragment's poses with the learned potential PET-MAD (87 atoms): 190 s on 16 vCPUs (AMD EPYC).", "relaxations with a learned potential, and not DFT (87 atoms): 25 s on one shared H100.", "rev-vdW-DF2 relaxation of a slab, 4 runs (84 to 87 atoms): 71 to 158 s each on 16 vCPUs (AMD EPYC, Intel Xeon).", "rev-vdW-DF2 single point on a slab, with a search for lower electronic states, 3 runs (84 to 87 atoms): 55 to 929 s each on 16 vCPUs (AMD EPYC, Intel Xeon).", "r²SCAN+rVV10 single point on a slab, with a search for lower electronic states, 2 runs (84 to 87 atoms): 183 to 849 s each on 16 vCPUs (AMD EPYC, Intel Xeon).", "optB88-vdW single point on a slab, with a search for lower electronic states, 2 runs (84 to 87 atoms): 81 to 125 s each on 16 vCPUs (Intel Xeon).", "RPBE single point on a slab, with a search for lower electronic states, 2 runs (84 to 87 atoms): 48 to 168 s each on 16 vCPUs (AMD EPYC, Intel Xeon).", "rev-vdW-DF2 force constants of an adsorbate by finite differences in the DFT code (87 atoms): 441 s on 16 vCPUs (Intel Xeon)."]}